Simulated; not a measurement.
{"formula": "KCl5", "space_group": "Cm", "property": "one free layer's structure and bands, and the energy to peel it off the crystal", "method": {"name": "r²SCAN+rVV10, with HSE06 for the gap that is marked so", "program": "dft", "known_error": "In our tests its exfoliation energies lay within the wide scatter of measurements for three crystals and 35% under the one measurement for a fourth, the gaps of 11 monolayers were on average a fifth narrower than tunnelling spectra give on a substrate (which itself narrows them), and the ionisation energies of three dichalcogenides were within 0.15 eV of the usual values on a substrate, so that with the narrow gaps their affinities came out 0.4 to 0.6 eV too large, while wide-gap BN's ionisation energy was 1.5 eV too small. Those tests were all without HSE06."}, "notes": ["Here k is in the reciprocal vectors of the layer's cell.", "The layer's values leave out spin–orbit coupling.", "The shortest contact between the crystal's layers is Cl–Cl.", "The layer was relaxed with about 14 Å of vacuum between its images, keeping its symmetry, and wasn't tested for distortions or unstable vibrations. Its cell is converged to about 0.3% by its stress, with any steps made between relaxations in fixed cells.", "The space group and the ground state are the bulk crystal's, as are the sizes of the errors in the later notes, though their warnings about the method hold for the layer too.", "The remaining notes are on the crystal's structure and ground state.", "DFT overbinds the Cl₃⁻ ion. In our test of the free ion, Cl⁻ and Cl₂ bind by 1.07 eV in CCSD(T), but by 1.50 in r²SCAN and 1.29 in HSE06. So a crystal that holds it can seem more stable than it is, by about that difference for each ion. In our tests on three salts of Br₃⁻ and I₃⁻, which are measured from the solid halogens, r²SCAN and HSE06 differed by under 0.1 eV, against 0.6 to 0.7 for those of F₃⁻.", "The gap of a halide in r²SCAN+rVV10 is typically 25 to 35% too narrow, by our tests."], "caution": "Some of these results are doubtful; see the notes after them.", "structure": {"free_layer": {"layer_group_in_its_standard_setting": "cm11", "cell": {"a": 4.93, "b": 4.93, "gamma": 107.95}, "columns": ["element", "x", "y", "height_Å"], "atoms": [["K", 0.9948, 0.0052, 0.006], ["Cl", 0.1515, 0.8485, -3.017], ["Cl", 0.3591, 0.6409, -1.77], ["Cl", 0.6123, 0.3877, -0.01], ["Cl", 0.3609, 0.6391, 1.758], ["Cl", 0.1541, 0.8459, 3.017]], "relaxed_in": "r²SCAN+rVV10"}, "bulk_crystal": {"cell": {"a": 7.763, "b": 5.886, "c": 8.491, "beta": 115.38}, "sites": [["K", "2a", 0, 0, 0], ["Cl", "2a", 0.0315, 0, 0.6319], ["Cl", "2a", 0.2644, 0, 0.4106], ["Cl", "2a", 0.3169, 0, 0.8363], ["Cl", "2a", 0.4478, 0, 0.2966], ["Cl", "2a", 0.6471, 0, 0.0789]], "relaxed_in": "r²SCAN+rVV10", "starting_structure": "a calculated one from the Alexandria database"}}, "values": {"exfoliation_energy_meV_per_Å2": 10.6, "exfoliation_energy_meV_per_atom": 40, "layer_band_gap_eV": 3.06, "layer_gap_is_direct": null, "layer_least_direct_gap_eV": 3.13, "layer_least_direct_gap_at": "k = (0.5, −0.5)", "layer_band_gap_hse06_eV": 4.2, "layer_ionisation_energy_eV": 7.45, "layer_electron_affinity_eV": 4.39, "layer_magnetic_order": "none", "layer_thickness_between_outermost_nuclei_Å": 6.03, "layer_strain_when_freed_percent": {"least": -1.5, "greatest": 2.7}, "layer_spacing_in_the_crystal_Å": 7.67, "shortest_contact_between_layers_Å": 3.12}, "ground_state": {"method": "r²SCAN+rVV10", "program": "dft", "energy_above_hull_meV_per_atom": 36, "magnetic_order": "none"}, "notes_on_the_results": {"notes": ["The layer changes its shape when it's freed, with atoms moving by up to 0.6 Å.", "The layer's gap comes out indirect, with its valence top at k = (0.5, −0.5) and its conduction bottom at Γ, but by under 0.1 eV, too little for the method to settle.", "In HSE06, by the DFT code, at the same positions and without spin–orbit coupling, the layer's gap is 4.20 eV, direct or nearly so. The crystal's gap in HSE06 is 3.66 eV.", "The remaining notes are on the crystal's structure and ground state.", "The crystal's relaxation moved far from the starting structure."]}, "run_times": {"this_property": ["r²SCAN+rVV10 single point, 9 runs (6 atoms): from 8 s (25 k-points, cell with vacuum) to 11 s (100 k-points) on 4 vCPUs (AMD EPYC), summing to 83 s.", "r²SCAN+rVV10 relaxation in a fixed cell, 5 runs (6 atoms, 25 k-points, cell with vacuum): from 11 s (5 steps) to 19 s (8 steps) on 4 vCPUs (AMD EPYC), summing to 67 s.", "r²SCAN+rVV10 single point with band energies (6 atoms, 25 k-points, bands at 55 k-points, cell with vacuum): 11 s on 16 vCPUs (AMD EPYC).", "r²SCAN+rVV10 single point with band energies (6 atoms, 25 k-points, bands at 20 k-points, cell with vacuum): 14 s on 4 vCPUs (AMD EPYC).", "HSE06 single point with band energies, 2 runs (6 atoms): 12 s (63 k-points, bands at 4 k-points) and 16 s (15 k-points, bands at 5 k-points, cell with vacuum) on 16 vCPUs (AMD EPYC).", "Together these used 21 vCPU-minutes."]}}